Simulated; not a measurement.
{"formula": "La7Co2Ga2", "space_group": "Cmmm", "property": "optical response and colour of a metal", "method": {"name": "r²SCAN", "program": "dft", "known_error": "In our tests on 21 metals, its reflectance near 633 nm missed the measured one by 4 percentage points in the median, but by 19 to 28 in copper, TiN and AuAl₂, and in an earlier test by 38 in VN."}, "notes": ["The spectrum is that of independent particles, without local fields or spin–orbit coupling. The free electrons' damping isn't calculated, but taken as 0.1 eV. The transitions between bands are smeared by 0.1 eV, and their lifetimes, which would smooth peaks and dips, are left out.", "A reflectance is a flat surface's at normal incidence, and the colour is that of its mirror reflection in daylight. They and ε are means over polarisations. The film is free-standing and has that mean ε, and the sunlight is AM1.5G. The sphere is far smaller than the wavelength, and a value for a range is a mean over photon energy.", "r²SCAN misplaces the f levels of La, so the transitions from or to them are unreliable.", "The lowest plasmon is taken as the first energy at which ε₁ rises through zero with an ε₂ under 2, or under 5 if that zero is sharp. The strongest peak of energy loss can lie far higher. Over 8 eV ε₁ often grazes zero, so the plasmon can be many eV wide, and another zero could have counted. Its energy hasn't been tested against measurement.", "The remaining notes are on the crystal's structure and ground state.", "r²SCAN puts the magnetic metals Cr, Fe and Co too low in energy beside many of their compounds, so one that has been made can seem unstable, most of all where that element is among its competing phases."], "values": {"unscreened_plasma_energy_of_free_electrons_eV": 2.75, "least_unscreened_plasma_energy_over_polarisations_eV": 2.48, "polarisation_of_plasmon_and_onset": "along a", "lowest_plasmon_eV": 10.78, "interband_onset_eV": null, "reflectance_percent": {"450 nm": 56, "550 nm": 55, "633 nm": 57, "650 nm": 57}, "permittivity_at_633_nm": {"ε1": -1.9, "ε2": 23}, "interband_ε2": {"0.5 eV": 65, "0.75 eV": 37, "1 eV": 34, "1.25 eV": 27, "1.5 eV": 24, "2 eV": 22, "3 eV": 13, "5 eV": 6.3}, "plasmonic_quality_−ε1/ε2_at_633_nm": 0.08, "colour_CIELAB": {"L*": 80, "a*": 1, "b*": 0, "C*": 1}, "sunlight_absorbed_by_an_opaque_piece_percent": 41, "daylight_through_a_10_nm_film_percent": 22, "width_of_hyperbolic_range_eV": 0.0, "absorption_of_a_small_sphere_in_water_um2_per_um3": {"400 to 700 nm": 15, "700 to 1350 nm": 5.3}, "mean_interband_ε2_from_800_to_2500_nm": 34}, "structure": {"cell": {"a": 7.97, "b": 11.526, "c": 6.943}, "sites": [["La", "2a", 0, 0, 0], ["La", "4l", 0, 0.5, 0.2601], ["La", "8m", 0.25, 0.25, 0.2508], ["Co", "4i", 0, 0.2972, 0], ["Ga", "4h", 0.1547, 0, 0.5]], "relaxed_in": "r²SCAN", "starting_structure": "a calculated one from the Alexandria database"}, "ground_state": {"method": "r²SCAN", "program": "dft", "energy_above_hull_meV_per_atom": 116, "magnetic_order": "none"}, "notes_on_the_results": {"notes": ["The free electrons' plasma energy is 2.75 eV (3.0 along a, 2.8 along b and 2.5 along c). The plasmon is given for light polarised along a, where the crystal conducts best. That polarisation's ε₁ first rises through zero at 1.52 eV, but with an ε₂ of 25 that is too damped to count as a plasmon. The lowest zero that is sharp, or has little loss, is the plasmon at 10.78 eV.", "For light polarised along a, the ε₂ of the transitions between bands is already over 1 at 0.3 eV, the lowest energy that is looked at, so no onset is given. A clear window, in which it stays under 1 just above the plasmon, is looked for only where the plasmon lies under 5 eV.", "At 633 nm, depending on the polarisation, it reflects 59% along a, 57% along b and 56% along c, a contrast of 3 points.", "The absorption of a small sphere of it in water has no strong, clear peak between 0.5 and 5 eV, but rises to 85 μm² per μm³ by 5 eV. The sphere's plasmon needs ε₁ near −3.5 and a small ε₂.", "From 0.83 eV to 1.51 eV, ε₁ is negative for one polarisation and positive for another, and that is the widest of several such stretches. But to count as hyperbolic it has to be larger in size than ε₂ in both, and no such range is 0.05 eV wide. Within that stretch it comes nearest at 1.29 eV, where ε is −3.0 + 29i along a, −2.6 + 23i along b and 3.0 + 26i along c."]}, "run_times": {"this_property": ["r²SCAN single point with independent-particle optics (11 atoms, 180 k-points, 45-point k-mesh for the optics, 250 bands, k·p interpolation between the k-points): 5.1 min on 4 vCPUs (Intel Xeon)."]}}